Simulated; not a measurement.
{"formula": "SrIn2O4", "space_group": "Pnma", "property": "an insulator's quasiparticle gap, as photoemission measures it", "method": {"name": "G₀W₀, starting from the crystal as relaxed in r²SCAN", "program": "dft", "settings": {"start": "PBE"}, "as_run": ["G₀W₀ from PBE, by the DFT code, on the structure that r²SCAN relaxed in the DFT code, with the screening's full dependence on frequency and without spin–orbit coupling or phonons."], "by_quantity": ["band gap, least direct gap: G₀W₀ from PBE"], "in_general": "One step of many-body perturbation theory corrects a starting functional's band edges for screened exchange and correlation. Excitons, phonons and spin–orbit coupling, which usually lower absorption edges, are left out. Started from r²SCAN it averaged 0.1 eV above 24 simple solids' measured gaps, and started from HSE06 0.3, scattering by 0.2. From r²SCAN, shallow filled d levels left gaps too narrow, by 1.4 eV in CuCl and 0.5 in ZnO, probably partly because our basis is incomplete. The DFT code calculates the quasiparticle levels. Our own scripts extrapolate them in plane waves and k-points, interpolate the corrections onto the crystal's denser bands, and for heavy atoms may estimate spin–orbit coupling from its effect in r²SCAN.", "caveats": ["One step of GW depends on its start. From PBE it usually leaves gaps too narrow, most with shallow filled d levels, or where it more than doubles PBE's gap."]}, "notes": ["G₀W₀ from PBE, by the DFT code, on the structure that r²SCAN relaxed in the DFT code, with the screening's full dependence on frequency and without spin–orbit coupling or phonons."], "values": {"band_gap_by_G₀W₀_from_PBE_in_eV": 3.53, "least_direct_gap_by_G₀W₀_from_PBE_in_eV": 3.59, "excess_of_the_least_direct_gap_over_the_band_gap_by_G₀W₀_from_PBE_in_eV": 0.05}, "structure": {"cell": {"a": 9.85, "b": 3.276, "c": 11.531}, "sites": [["Sr", "4c", 0.2442, 0.25, 0.1526], ["In", "4c", 0.0695, 0.25, 0.3887], ["In", "4c", 0.0812, 0.25, 0.8939], ["O", "4c", 0.0805, 0.25, 0.5745], ["O", "4c", 0.2933, 0.25, 0.8334], ["O", "4c", 0.3792, 0.25, 0.5211], ["O", "4c", 0.4773, 0.25, 0.2828]], "relaxed_in": "r²SCAN", "starting_structure": "a measured one from the Crystallography Open Database"}, "notes_on_the_results": {"notes": ["Band gap by G₀W₀: 3.53 eV, indirect, from a point near k = (0, 0.19, 0.41) to Γ. The least direct gap is 3.59 eV, at Γ. Other k-points, in another valley or along a flat band, lie so near an edge in energy that whether the gap is direct is too close to tell. Taken at face value, the valence band is 0.02 eV lower at a point near k = (0.44, 0.44, 0) than at a point near k = (0, 0.19, 0.41). Here k is in the reciprocal axes of the conventional cell.", "In PBE, G₀W₀'s two edge states lie 2.03 eV apart. With bare exact exchange in place of PBE's exchange and correlation they would lie 10.9 eV apart, so screening takes back 7.3 eV. The quasiparticles' weights Z are 0.75 at the top and 0.82 at the bottom.", "Convergence: 12 k-points, with the screening and the empty bands cut off at 100 eV, give an unconverged 3.14 eV. Extrapolating the mesh, from 6 and 12 points, changes that by +0.03 eV. Extrapolating the basis, by runs with harder PAW files and cutoffs of up to 260 eV on a coarser mesh, and by a remainder that is fitted to higher cutoffs in small cells, changes it by +0.36 eV. The numerical error is about ±0.07 eV, mostly from the basis.", "Spin–orbit coupling changes r²SCAN's gap by under 0.02 eV."], "on_the_method": {"caveats": ["The numerical error is about ±0.07 eV, mostly from the basis."], "uncertainty_of_the_calculation": {"band gap": "0.07 eV"}}}, "run_times": {"this_calculation": ["G₀W₀@PBE quasiparticle energies with their ground state, 3 runs (28 atoms): from 2.1 min (3 k-points, 965 bands, 100 eV screening cutoff) to 6.9 min (3 k-points, 1,061 bands, 105 eV screening cutoff) on 4 vCPUs (AMD EPYC), summing to 15 min.", "G₀W₀@PBE quasiparticle energies with their ground state, 2 runs (28 atoms): 3.1 min (3 k-points, 1,943 bands, 165 eV screening cutoff) and 12 min (12 k-points, 965 bands, 100 eV screening cutoff) on 16 vCPUs.", "G₀W₀@PBE quasiparticle energies with their ground state (28 atoms, 3 k-points, 3,694 bands, 260 eV screening cutoff): 16 min on 60 vCPUs (AMD EPYC).", "r²SCAN single point with band energies, 2 runs (28 atoms, 24 k-points): 15 s (bands at 2 k-points) and 18 s (bands at 5 k-points) on 4 vCPUs (AMD EPYC).", "r²SCAN+SOC single point with band energies (28 atoms, 24 k-points, with a search for the band edges over many further k-points): 46 s on 16 vCPUs (AMD EPYC).", "Together these used 21 vCPU-hours."]}}